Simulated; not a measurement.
{"formula": "ScRh5Al4", "space_group": "P4/mmm", "property": "optical response and colour of a metal", "method": {"name": "r²SCAN", "program": "dft", "known_error": "In our tests on 21 metals, its reflectance near 633 nm missed the measured one by 4 percentage points in the median, but by 19 to 28 in copper, TiN and AuAl₂, and in an earlier test by 38 in VN."}, "notes": ["The spectrum is that of independent particles, without local fields or spin–orbit coupling. The free electrons' damping isn't calculated, but taken as 0.1 eV. The transitions between bands are smeared by 0.1 eV, and their lifetimes, which would smooth peaks and dips, are left out.", "A reflectance is a flat surface's at normal incidence, and the colour is that of its mirror reflection in daylight. They and ε are means over polarisations. The film is free-standing and has that mean ε, and the sunlight is AM1.5G. The sphere is far smaller than the wavelength, and a value for a range is a mean over photon energy.", "The lowest plasmon is taken as the first energy at which ε₁ rises through zero with an ε₂ under 2, or under 5 if that zero is sharp. The strongest peak of energy loss can lie far higher. Over 8 eV ε₁ often grazes zero, so the plasmon can be many eV wide, and another zero could have counted. Its energy hasn't been tested against measurement."], "structure": {"cell": {"a": 3.017, "c": 15.219}, "sites": [["Sc", "1a", 0, 0, 0], ["Rh", "1d", 0.5, 0.5, 0.5], ["Rh", "2h", 0.5, 0.5, 0.1125], ["Rh", "2h", 0.5, 0.5, 0.3063], ["Al", "2g", 0, 0, 0.2073], ["Al", "2g", 0, 0, 0.4027]], "relaxed_in": "r²SCAN", "starting_structure": "a calculated one from the Alexandria database"}, "values": {"unscreened_plasma_energy_of_free_electrons_eV": 3.95, "least_unscreened_plasma_energy_over_polarisations_eV": 3.72, "polarisation_of_plasmon_and_onset": "none, as they are those of the mean ε", "lowest_plasmon_eV": 19.06, "interband_onset_eV": null, "reflectance_percent": {"450 nm": 46, "550 nm": 46, "633 nm": 49, "650 nm": 49}, "permittivity_at_633_nm": {"ε1": 1.3, "ε2": 16}, "interband_ε2": {"0.5 eV": 41, "0.75 eV": 35, "1 eV": 30, "1.25 eV": 25, "1.5 eV": 19, "2 eV": 15, "3 eV": 11, "5 eV": 8.0}, "colour_CIELAB": {"L*": 73, "a*": 4, "b*": 1, "C*": 4}, "sunlight_absorbed_by_an_opaque_piece_percent": 47, "daylight_through_a_10_nm_film_percent": 32, "width_of_hyperbolic_range_eV": 0.0, "absorption_of_a_small_sphere_in_water_um2_per_um3": {"400 to 700 nm": 17, "700 to 1350 nm": 6.4}, "mean_interband_ε2_from_800_to_2500_nm": 29}, "ground_state": {"method": "r²SCAN", "program": "dft", "energy_above_hull_meV_per_atom": 36, "magnetic_order": "none"}, "notes_on_the_results": {"notes": ["The free electrons' plasma energy is 3.95 eV (4.1 across c and 3.7 along c). The mean ε₁ first rises through zero at 1.76 eV, but with an ε₂ of 16 that is too damped to count as a plasmon. The lowest zero that is sharp, or has little loss, is the plasmon at 19.06 eV.", "The mean ε₂ of the transitions between bands is already over 1 at 0.3 eV, the lowest energy that is looked at, so no onset is given. A clear window, in which it stays under 1 just above the plasmon, is looked for only where the plasmon lies under 5 eV.", "At 633 nm, by axis, ε is 3.2 + 17i across c and −2.4 + 13i along c. Depending on the polarisation, it reflects 48% across c and 51% along c, a contrast of 3 points.", "The absorption of a small sphere of it in water has no strong, clear peak between 0.5 and 5 eV, but rises to 53 μm² per μm³ by 5 eV. The sphere's plasmon needs ε₁ near −3.5 and a small ε₂.", "From 1.48 eV to 2.35 eV, ε₁ is negative for one polarisation and positive for another, and that is the widest of several such stretches. But to count as hyperbolic it has to be larger in size than ε₂ in both, and no such range is 0.05 eV wide. Within that stretch it comes nearest at 1.92 eV, where ε is 3.3 + 17i across c and −2.8 + 13i along c."]}, "run_times": {"this_property": ["r²SCAN single point with independent-particle optics (10 atoms, 392 k-points, 130 bands, k·p interpolation between the k-points): 1.8 min on 4 vCPUs (AMD EPYC)."]}}